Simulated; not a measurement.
{"formula": "Cs3Ag2PuBr9", "space_group": "P-3m1", "property": "relaxed structure and formation energy", "method": {"name": "r²SCAN+U (U = 1 eV on Pu)", "program": "dft", "known_error": "On 18 oxides and halides of Np and Pu in our tests, each left out of the fit of its elements' energies, it missed measured formation enthalpies by 0.04 eV per atom on average, but, partly against estimated enthalpies, it put some halides 0.05 to 0.27 too low."}, "notes": ["A learned potential took the relaxation's first steps, and DFT finished it. No distortion of lower symmetry was looked for, except any that an order of spins or orbitals brings, so the crystal may be unstable against one.", "The values with spin–orbit coupling rest on a further run, with no atom moved and the spins started along c. All the others leave it out.", "The hull is built from a list of measured and predicted phases of these elements, in the same method. Most of those were relaxed by a learned potential and then loosely by DFT, which in a few left the potential's cell as it was.", "The energies of the metals with a U, and of O₂, F₂ and Cl₂, each have a shift that is fitted to measured formation enthalpies.", "The density takes Pu's mass number as 244.", "The states at the Fermi level are averaged over about 0.1 eV.", "A label such as Cs1 counts that element's sites, in the structure's order.", "The formation energy is relative to bcc Cs, fcc Ag, Pu's fitted energy and solid Br₂.", "Our list of phases has no other structure of this formula, so none was compared.", "The moments on plutonium are the spins alone, without the orbital moment, which opposes the spin and is usually as large or larger. The real moments on plutonium, and their order, may be quite different, or they may vanish. With five 5f electrons plutonium's real moment is about 1 μB at most, and with six it is zero, so a larger spin here doesn't mean a larger real moment.", "Plutonium has no stable isotope, so this crystal is radioactive.", "The formation energy isn't corrected for spin–orbit coupling.", "r²SCAN+U can choose the wrong magnetic order, or give one to a crystal that really has none."], "caution": "Some of these results are doubtful; see the notes after them.", "values": {"formation_energy_eV_per_atom": -1.525, "energy_above_hull_meV_per_atom": 13, "band_gap_eV": 0.0, "states_at_fermi_level_per_eV_per_atom": 0.36, "unenhanced_sommerfeld_coefficient_mJ_per_K2_per_mol_of_atoms": 0.85, "density_g_per_cm3": 4.92, "volume_Å3_per_atom": 35.47, "magnetic_order": "ferromagnetic", "kind_of_order_is_decided_in_this_method": true, "net_moment_μB_per_formula_unit": 4.0, "band_gap_with_spin_orbit_eV": 0.0, "states_at_fermi_level_with_spin_orbit_per_eV_per_atom": 0.42, "dimensions_of_bonding": 3, "is_polar": false, "nearest_neighbours_Å": {"Ag–Br": 2.71, "Pu–Br": 2.82, "Cs–Br": 3.8}, "neighbours": {"Cs1": "12 Br (6 at 3.96 and 6 at 4.01 Å) [CsBr₁₂ cuboctahedron]", "Cs2": "12 Br (3 at 3.80, 6 at 3.97 and 3 at 4.13 Å) [CsBr₁₂ cuboctahedron]", "Ag": "6 Br (3 at 2.71 and 3 at 2.90 Å) [AgBr₆ octahedron, angles 85 to 94°]", "Pu": "6 Br at 2.82 Å [PuBr₆ octahedron]", "Br1": "2 Ag at 2.71 Å (180° apart) and 4 Cs (2 at 3.80 and 2 at 3.96 Å)", "Br2": "1 Pu at 2.82 Å, 1 Ag at 2.90 Å and 4 Cs (2 at 3.97, 1 at 4.01 and 1 at 4.13 Å)"}, "lowest_mixture_of_other_formulas": [{"formula": "Cs3PuBr6", "space_group": "P2_1/c", "share_of_atoms": 0.333, "formation_energy_eV_per_atom": -2.081, "structure_is_by_analogy": true}, {"formula": "Cs2PuBr6", "space_group": "Fm-3m", "share_of_atoms": 0.3, "formation_energy_eV_per_atom": -1.897, "structure_is_by_analogy": true}, {"formula": "AgBr", "space_group": "Fm-3m", "share_of_atoms": 0.2, "formation_energy_eV_per_atom": -0.456, "structure_is_from": "the Materials Project"}, {"formula": "CsAgBr3", "space_group": "I4/mmm", "share_of_atoms": 0.167, "formation_energy_eV_per_atom": -1.101, "structure_is_by_analogy": true}], "energy_above_that_mixture_meV_per_atom": 13}, "structure": {"cell": {"a": 7.929, "c": 9.771}, "sites": [["Cs", "1a", 0, 0, 0], ["Cs", "2d", "1/3", "2/3", 0.3107], ["Ag", "2d", "1/3", "2/3", 0.851], ["Pu", "1b", 0, 0, 0.5], ["Br", "3e", 0.5, 0, 0], ["Br", "6i", 0.1688, 0.8312, 0.665]], "relaxed_in": "r²SCAN+U (U = 1 eV on Pu)", "before_relaxation": {"source": "a calculated one from the Alexandria database", "space_group": "P-3m1", "cell": {"a": 8.029, "c": 9.875}, "sites": [["Cs", "1a", 0, 0, 0], ["Cs", "2d", "1/3", "2/3", 0.2995], ["Ag", "2d", "1/3", "2/3", 0.8513], ["Pu", "1b", 0, 0, 0.5], ["Br", "3e", 0.5, 0, 0], ["Br", "6i", 0.165, 0.835, 0.6624]]}}, "notes_on_the_results": {"notes": ["Through its 6 Br, Ag shares corners with 3 Ag (Ag–Br–Ag 180°) and 3 Pu. Through its 6 Br, Pu shares corners with 6 Ag. That count leaves out Cs.", "An order of the f orbitals strains the crystal by up to 0.7% and shifts atoms by up to 0.02 Å, which is averaged out in the structure that is given.", "Occupations of the f shells' natural orbitals, out of 1 for each spin, with U = 1 eV on Pu: Pu, majority 0.99 × 4, 0.74, 0.12, 0.11 and minority 0.06 × 2, 0.05, 0.02 × 3, 0.00. These 5f orbitals are found without spin–orbit coupling, which would mix them, so the real states are combinations of them.", "The electrons with a U may settle in several states, and this is the lowest that a search found in this cell. The orbitals with a U have less symmetry than the starting structure, and the atoms were free to follow.", "Its Fermi level lies about 0.2 eV below a gap of about 0.8 eV, with 1 hole between them for every 15 atoms.", "The crystal comes out as a metal with its U, which suits insulators: a U favours moments, and an order of charges or orbitals that would open a gap can be missed."]}, "run_times": {"relaxation_and_ground_state": ["The learned potential PET-OMat, first guess at the structure, which DFT may not use (15 atoms): 8 s on 4 vCPUs (AMD EPYC).", "r²SCAN+U single point, 8 runs (15 atoms, spin-polarised): from 45 s (16 k-points, light settings) to 15 min (18 k-points) on 4 vCPUs (Intel Xeon), summing to 40 min.", "r²SCAN+U single point, 13 runs (spin-polarised, light settings): from 25 s (15 atoms, 48 k-points) to 1.7 min (30 atoms, 25 k-points) on 16 vCPUs (Intel Xeon), summing to 14 min.", "r²SCAN+U search for the lowest filling of the orbitals, 3 runs (15 atoms, 9 k-points, spin-polarised, light settings): 60 s to 14 min each on 4 vCPUs (Intel Xeon), summing to 22 min.", "r²SCAN+U relaxation, 6 runs (spin-polarised): from 11 min (15 atoms, 180 k-points, 2 steps) to 81 min (15 atoms, 72 k-points, 13 steps) on 16 vCPUs (Intel Xeon), summing to 2.9 h.", "r²SCAN+U relaxation, with its SCF unconverged (15 atoms, 72 k-points, spin-polarised): 6.0 min on 16 vCPUs (Intel Xeon).", "r²SCAN+U single point with band energies, 2 runs (15 atoms, 196 k-points, spin-polarised): 4.5 min (bands at 64 k-points) and 4.6 min (bands at 141 k-points) on 16 vCPUs (Intel Xeon).", "r²SCAN+U single point with density of states (15 atoms, 36 k-points, 288-point k-mesh for the density of states, spin-polarised): 2.2 min on 16 vCPUs (Intel Xeon).", "r²SCAN+U+SOC single point with density of states (15 atoms, 36 k-points, 288-point k-mesh for the density of states): 16 min on 16 vCPUs (Intel Xeon).", "Together these used 62 vCPU-hours."]}}